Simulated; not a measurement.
{"formula": "Ba4Cr2WMoO12", "space_group": "R-3m", "property": "altermagnetism and spin splitting", "method": {"name": "r²SCAN+U (U = 1 eV on Cr, 3 eV on W and 2.7 eV on Mo)", "program": "dft", "known_error": "Its classing of a given order agreed with a second analysis for all 137 antiferromagnets in our tests, so it is as sure as the calculated order and structure."}, "notes": ["In the calculated order, spins are opposed in all of the Cr–Mo pairs at 4.00 Å and in none of the Cr–Cr pairs at 5.65 Å. The real crystal's pattern can be another.", "The values leave out spin–orbit coupling.", "The remaining notes are on the crystal's structure and ground state.", "The gap in r²SCAN+U may be too narrow, but a U on Mo or W can also open a gap in a crystal that is really a metal.", "r²SCAN+U can choose the wrong magnetic order, or give one to a crystal that really has none."], "structure": {"cell": {"a": 5.67, "c": 28.014}, "sites": [["Ba", "6c", 0, 0, 0.1271], ["Ba", "6c", 0, 0, 0.3769], ["Cr", "6c", 0, 0, 0.249], ["W", "3a", 0, 0, 0], ["Mo", "3b", 0, 0, 0.5], ["O", "18h", 0.1612, 0.8388, 0.9604], ["O", "18h", 0.1658, 0.8342, 0.2103]], "relaxed_in": "r²SCAN+U (U = 1 eV on Cr, 3 eV on W and 2.7 eV on Mo)", "starting_structure": "a calculated one from the Materials Project"}, "values": {"is_altermagnet": false, "largest_spin_moment_within_a_sphere_μB": 2.34}, "ground_state": {"method": "r²SCAN+U", "program": "dft", "energy_above_hull_meV_per_atom": 23, "magnetic_order": "antiferromagnetic"}, "notes_on_the_results": {"notes": ["It isn't an altermagnet, since a translation takes one spin's atoms to the other's, which makes the two spins' bands the same at every k-point. None of the orders that were searched is one."]}}